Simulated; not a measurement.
{"material": "amorphous Hf₀.₈Sc₀.₂O₁.₉ on 4H-SiC", "family": "amorphous insulators on GaN and silicon carbide", "design": {"channel": "4H-SiC", "host": "Hf", "guest": "Sc", "share": 0.2, "nitrogen": 0}, "what": "one periodic stack of amorphous Hf₀.₈Sc₀.₂O₁.₉ and 4H-SiC(0001), with two interfaces", "formula": "Hf24Sc6C120H24O69Si120", "method": "Quenched from the melt with the learned potential PET-MAD, and partly relaxed in r²SCAN with the channel's inner planes held. The barriers use this stack's line-up, HSE06 edges for the channel, and dielectric-dependent PBE0 edges for the vibrating glass. The channel is two mirrored halves, whose backs are capped with hydrogen and face each other across a gap.", "check_against_measurements": {"summary": "Barriers for holes were compared with 18 photoemission values from three groups, mostly of simple oxides on GaN. A change of insulator within one group's values was 0.63 eV off, against 1.03 eV for predicting no change, but among the metal oxides alone it was hardly better than predicting no change. Barriers for electrons failed the same check (1.6 eV off, no better than no change), and oxynitrides, the interface's own dipole and the other properties are unchecked.", "properties": {"barrier for holes": {"bar": "missed, with an error in a change of 0.63 eV, where 0.5 was allowed and predicting no change gives 1.03", "least_change_taken_as_resolved": "0.65 eV"}}, "failed": {"barrier for electrons": "an error in a change of 1.63 eV, against a bar of 0.50 and 1.60 for predicting no change"}}, "known_limit": "Against 12 measured cases on GaN and SiC, ten of this method's conduction edges were within about 0.8 eV, as often high as low. MgO's was about 3 eV too low, and that of an oxide of Al and Ti 1.5 eV too high. So a change in the barrier for electrons between insulators was no better than predicting none.", "caveats": ["By our own rule, a cell is partly crystallised if its cations' strongest Bragg peak is over half a perfect crystal's. Glassy ones have 0.15 to 0.4 of it, and some lie between.", "The hybrid's gaps of these glasses can miss those of real films by about 2 eV either way. Silica's is 9.9 eV against a measured 8.9 (Afanas'ev and Stesmans, 2000), and MgO's barriers on GaN are 2.3 eV for holes and 0.1 for electrons, against a measured 1.2 and 2.8 (Supardan and colleagues, 2019)."], "against_photoemission": "This very pair wasn't compared. In the check's HfO₂ on 4H-SiC, the insulator's conduction edge over the channel's valence edge is 0.23 eV above one group's measured value, and the barrier for holes is 0.57 eV above one group's measured value. This design may miss by another amount.", "quench_ps": 13.8, "partly_crystallised": false, "strongest_bragg_peak_of_the_cations": 0.343, "barriers_ev": {"electrons": 1.083, "holes": 2.013}, "r2scan_gap_at_one_k_point_ev": 2.52, "largest_force_left_ev_angstrom": 0.104, "structure_from_learned_potential": {"lattice_angstrom": [[9.228, 5.328, 0.0], [-9.228, 5.328, 0.0], [0.0, 0.0, 43.68]], "sites_fractional": [["Si", 0.0026, 0.5052, 0.6272], ["Si", 0.1686, 0.8398, 0.6291], ["Si", 0.9999, 0.9986, 0.6254], ["Si", 0.1649, 0.3327, 0.6286], ["Si", 0.3346, 0.6698, 0.6267], ["Si", 0.3387, 0.1717, 0.6285], ["Si", 0.5018, 0.5042, 0.6273], ["Si", 0.6652, 0.8357, 0.6259], ["Si", 0.5034, 0.0026, 0.6284], ["Si", 0.671, 0.3366, 0.6273], ["Si", 0.8352, 0.6705, 0.6256], ["Si", 0.8345, 0.1683, 0.6272], ["C", 0.1691, 0.6719, 0.6135], ["C", 0.3373, 0.0043, 0.6141], ["C", 0.1693, 0.1691, 0.6137], ["C", 0.3322, 0.5, 0.6139], ["C", 0.4996, 0.836, 0.6124], ["C", 0.5042, 0.3382, 0.6134], ["C", 0.6667, 0.6692, 0.6124], ["C", 0.8335, 0.0022, 0.6124], ["C", 0.6684, 0.1689, 0.6135], ["C", 0.8347, 0.5025, 0.6126], ["C", 0.0021, 0.8344, 0.6121], ["C", 0.0014, 0.3356, 0.6136], ["Si", 0.1671, 0.668, 0.5701], ["Si", 0.334, 0.0007, 0.5704], ["Si", 0.1675, 0.1674, 0.5701], ["Si", 0.3326, 0.4994, 0.57], ["Si", 0.4995, 0.834, 0.5695], ["Si", 0.5008, 0.3341, 0.57], ["Si", 0.6665, 0.6669, 0.5694], ["Si", 0.8331, 0.0004, 0.5694], ["Si", 0.6666, 0.1668, 0.5699], ["Si", 0.8334, 0.5002, 0.5695], ["Si", 0.0007, 0.8334, 0.5693], ["Si", 0.0004, 0.3336, 0.57], ["C", 0.1667, 0.5, 0.5555], ["C", 0.3333, 0.8333, 0.5555], ["C", 0.1667, 1.0, 0.5555], ["C", 0.3333, 0.3333, 0.5555], ["C", 0.5, 0.6667, 0.5555], ["C", 0.5, 0.1667, 0.5555], ["C", 0.6667, 0.5, 0.5555], ["C", 0.8333, 0.8333, 0.5555], ["C", 0.6667, 1.0, 0.5555], ["C", 0.8333, 0.3333, 0.5555], ["C", 0.0, 0.6667, 0.5555], ["C", 0.0, 0.1667, 0.5555], ["Si", 0.1667, 0.5, 0.5121], ["Si", 0.3333, 0.8333, 0.5121], ["Si", 0.1667, 1.0, 0.5121], ["Si", 0.3333, 0.3333, 0.5121], ["Si", 0.5, 0.6667, 0.5121], ["Si", 0.5, 0.1667, 0.5121], ["Si", 0.6667, 0.5, 0.5121], ["Si", 0.8333, 0.8333, 0.5121], ["Si", 0.6667, 1.0, 0.5121], ["Si", 0.8333, 0.3333, 0.5121], ["Si", 0.0, 0.6667, 0.5121], ["Si", 0.0, 0.1667, 0.5121], ["C", 0.1667, 0.6667, 0.4977], ["C", 0.3333, 0.0, 0.4977], ["C", 0.1667, 0.1667, 0.4977], ["C", 0.3333, 0.5, 0.4977], ["C", 0.5, 0.8333, 0.4977], ["C", 0.5, 0.3333, 0.4977], ["C", 0.6667, 0.6667, 0.4977], ["C", 0.8333, 0.0, 0.4977], ["C", 0.6667, 0.1667, 0.4977], ["C", 0.8333, 0.5, 0.4977], ["C", 0.0, 0.8333, 0.4977], ["C", 0.0, 0.3333, 0.4977], ["Si", 0.1667, 0.6667, 0.4544], ["Si", 0.3333, 0.0, 0.4544], ["Si", 0.1667, 0.1667, 0.4544], ["Si", 0.3333, 0.5, 0.4544], ["Si", 0.5, 0.8333, 0.4544], ["Si", 0.5, 0.3333, 0.4544], ["Si", 0.6667, 0.6667, 0.4544], ["Si", 0.8333, 0.0, 0.4544], ["Si", 0.6667, 0.1667, 0.4544], ["Si", 0.8333, 0.5, 0.4544], ["Si", 0.0, 0.8333, 0.4544], ["Si", 0.0, 0.3333, 0.4544], ["C", 1.0, 0.5, 0.4402], ["C", 0.1667, 0.8333, 0.4402], ["C", 0.0, 0.0, 0.4402], ["C", 0.1667, 0.3333, 0.4402], ["C", 0.3333, 0.6667, 0.4402], ["C", 0.3333, 0.1667, 0.4402], ["C", 0.5, 0.5, 0.4402], ["C", 0.6667, 0.8333, 0.4402], ["C", 0.5, 1.0, 0.4402], ["C", 0.6667, 0.3333, 0.4402], ["C", 0.8333, 0.6667, 0.4402], ["C", 0.8333, 0.1667, 0.4402], ["Si", 1.0, 0.5, 0.3968], ["Si", 0.1667, 0.8333, 0.3968], ["Si", 0.0, 0.0, 0.3968], ["Si", 0.1667, 0.3333, 0.3968], ["Si", 0.3333, 0.6667, 0.3968], ["Si", 0.3333, 0.1667, 0.3968], ["Si", 0.5, 0.5, 0.3968], ["Si", 0.6667, 0.8333, 0.3968], ["Si", 0.5, 1.0, 0.3968], ["Si", 0.6667, 0.3333, 0.3968], ["Si", 0.8333, 0.6667, 0.3968], ["Si", 0.8333, 0.1667, 0.3968], ["C", 0.1667, 0.6667, 0.3824], ["C", 0.3333, 0.0, 0.3824], ["C", 0.1667, 0.1667, 0.3824], ["C", 0.3333, 0.5, 0.3824], ["C", 0.5, 0.8333, 0.3824], ["C", 0.5, 0.3333, 0.3824], ["C", 0.6667, 0.6667, 0.3824], ["C", 0.8333, 0.0, 0.3824], ["C", 0.6667, 0.1667, 0.3824], ["C", 0.8333, 0.5, 0.3824], ["C", 0.0, 0.8333, 0.3824], ["C", 0.0, 0.3333, 0.3824], ["H", 0.1667, 0.6667, 0.3579], ["H", 0.3333, 0.0, 0.3579], ["H", 0.1667, 0.1667, 0.3579], ["H", 0.3333, 0.5, 0.3579], ["H", 0.5, 0.8333, 0.3579], ["H", 0.5, 0.3333, 0.3579], ["H", 0.6667, 0.6667, 0.3579], ["H", 0.8333, 0.0, 0.3579], ["H", 0.6667, 0.1667, 0.3579], ["H", 0.8333, 0.5, 0.3579], ["H", 0.0, 0.8333, 0.3579], ["H", 0.0, 0.3333, 0.3579], ["Si", 0.9958, 0.5004, 0.9994], ["Si", 0.1648, 0.8354, 0.9991], ["Si", 0.9961, 0.9994, 0.0002], ["Si", 0.1609, 0.3316, 0.9986], ["Si", 0.3288, 0.6646, 0.9993], ["Si", 0.3283, 0.1667, 0.9999], ["Si", 0.4958, 0.5001, 0.9999], ["Si", 0.6608, 0.8339, 0.9989], ["Si", 0.4938, 0.9991, 0.9988], ["Si", 0.6632, 0.3347, 0.0005], ["Si", 0.8283, 0.6668, 0.9992], ["Si", 0.8288, 0.1693, 0.001], ["C", 0.1627, 0.6667, 0.0136], ["C", 0.3304, 0.0003, 0.0141], ["C", 0.1621, 0.1672, 0.0141], ["C", 0.3279, 0.4975, 0.0136], ["C", 0.4948, 0.8332, 0.0137], ["C", 0.4967, 0.3335, 0.0143], ["C", 0.6634, 0.6683, 0.0138], ["C", 0.8291, 0.0008, 0.0139], ["C", 0.6608, 0.1659, 0.0139], ["C", 0.8307, 0.5011, 0.0143], ["C", 0.9965, 0.8326, 0.0137], ["C", 0.9972, 0.3347, 0.0142], ["Si", 0.166, 0.6667, 0.0572], ["Si", 0.3329, 0.9998, 0.0574], ["Si", 0.166, 0.1671, 0.0574], ["Si", 0.3321, 0.4992, 0.0573], ["Si", 0.4989, 0.8333, 0.0572], ["Si", 0.4995, 0.3334, 0.0575], ["Si", 0.6663, 0.6672, 0.0573], ["Si", 0.8325, 0.9999, 0.0574], ["Si", 0.6653, 0.1662, 0.0576], ["Si", 0.8331, 0.5004, 0.0576], ["Si", 0.9994, 0.8331, 0.0573], ["Si", 0.0, 0.334, 0.0576], ["C", 0.1667, 0.5, 0.0719], ["C", 0.3333, 0.8333, 0.0719], ["C", 0.1667, 1.0, 0.0719], ["C", 0.3333, 0.3333, 0.0719], ["C", 0.5, 0.6667, 0.0719], ["C", 0.5, 0.1667, 0.0719], ["C", 0.6667, 0.5, 0.0719], ["C", 0.8333, 0.8333, 0.0719], ["C", 0.6667, 1.0, 0.0719], ["C", 0.8333, 0.3333, 0.0719], ["C", 0.0, 0.6667, 0.0719], ["C", 0.0, 0.1667, 0.0719], ["Si", 0.1667, 0.5, 0.1153], ["Si", 0.3333, 0.8333, 0.1153], ["Si", 0.1667, 1.0, 0.1153], ["Si", 0.3333, 0.3333, 0.1153], ["Si", 0.5, 0.6667, 0.1153], ["Si", 0.5, 0.1667, 0.1153], ["Si", 0.6667, 0.5, 0.1153], ["Si", 0.8333, 0.8333, 0.1153], ["Si", 0.6667, 1.0, 0.1153], ["Si", 0.8333, 0.3333, 0.1153], ["Si", 0.0, 0.6667, 0.1153], ["Si", 0.0, 0.1667, 0.1153], ["C", 0.1667, 0.6667, 0.1297], ["C", 0.3333, 0.0, 0.1297], ["C", 0.1667, 0.1667, 0.1297], ["C", 0.3333, 0.5, 0.1297], ["C", 0.5, 0.8333, 0.1297], ["C", 0.5, 0.3333, 0.1297], ["C", 0.6667, 0.6667, 0.1297], ["C", 0.8333, 0.0, 0.1297], ["C", 0.6667, 0.1667, 0.1297], ["C", 0.8333, 0.5, 0.1297], ["C", 0.0, 0.8333, 0.1297], ["C", 0.0, 0.3333, 0.1297], ["Si", 0.1667, 0.6667, 0.1729], ["Si", 0.3333, 0.0, 0.1729], ["Si", 0.1667, 0.1667, 0.1729], ["Si", 0.3333, 0.5, 0.1729], ["Si", 0.5, 0.8333, 0.1729], ["Si", 0.5, 0.3333, 0.1729], ["Si", 0.6667, 0.6667, 0.1729], ["Si", 0.8333, 0.0, 0.1729], ["Si", 0.6667, 0.1667, 0.1729], ["Si", 0.8333, 0.5, 0.1729], ["Si", 0.0, 0.8333, 0.1729], ["Si", 0.0, 0.3333, 0.1729], ["C", 1.0, 0.5, 0.1872], ["C", 0.1667, 0.8333, 0.1872], ["C", 0.0, 0.0, 0.1872], ["C", 0.1667, 0.3333, 0.1872], ["C", 0.3333, 0.6667, 0.1872], ["C", 0.3333, 0.1667, 0.1872], ["C", 0.5, 0.5, 0.1872], ["C", 0.6667, 0.8333, 0.1872], ["C", 0.5, 1.0, 0.1872], ["C", 0.6667, 0.3333, 0.1872], ["C", 0.8333, 0.6667, 0.1872], ["C", 0.8333, 0.1667, 0.1872], ["Si", 1.0, 0.5, 0.2306], ["Si", 0.1667, 0.8333, 0.2306], ["Si", 0.0, 0.0, 0.2306], ["Si", 0.1667, 0.3333, 0.2306], ["Si", 0.3333, 0.6667, 0.2306], ["Si", 0.3333, 0.1667, 0.2306], ["Si", 0.5, 0.5, 0.2306], ["Si", 0.6667, 0.8333, 0.2306], ["Si", 0.5, 1.0, 0.2306], ["Si", 0.6667, 0.3333, 0.2306], ["Si", 0.8333, 0.6667, 0.2306], ["Si", 0.8333, 0.1667, 0.2306], ["C", 0.1667, 0.6667, 0.245], ["C", 0.3333, 0.0, 0.245], ["C", 0.1667, 0.1667, 0.245], ["C", 0.3333, 0.5, 0.245], ["C", 0.5, 0.8333, 0.245], ["C", 0.5, 0.3333, 0.245], ["C", 0.6667, 0.6667, 0.245], ["C", 0.8333, 0.0, 0.245], ["C", 0.6667, 0.1667, 0.245], ["C", 0.8333, 0.5, 0.245], ["C", 0.0, 0.8333, 0.245], ["C", 0.0, 0.3333, 0.245], ["H", 0.1667, 0.6667, 0.2695], ["H", 0.3333, 0.0, 0.2695], ["H", 0.1667, 0.1667, 0.2695], ["H", 0.3333, 0.5, 0.2695], ["H", 0.5, 0.8333, 0.2695], ["H", 0.5, 0.3333, 0.2695], ["H", 0.6667, 0.6667, 0.2695], ["H", 0.8333, 0.0, 0.2695], ["H", 0.6667, 0.1667, 0.2695], ["H", 0.8333, 0.5, 0.2695], ["H", 0.0, 0.8333, 0.2695], ["H", 0.0, 0.3333, 0.2695], ["O", 0.7613, 0.0354, 0.9124], ["O", 0.5003, 0.5009, 0.9627], ["O", 0.0135, 0.1169, 0.8912], ["O", 0.0207, 0.7137, 0.7211], ["O", 0.2642, 0.659, 0.842], ["O", 0.9872, 0.3287, 0.913], ["O", 0.3234, 0.6545, 0.9621], ["O", 0.8454, 0.8975, 0.715], ["O", 0.8255, 0.5143, 0.9146], ["Hf", 0.4449, 0.8312, 0.698], ["O", 0.8361, 0.3766, 0.7187], ["O", 0.5712, 0.7512, 0.8401], ["O", 0.5189, 0.2887, 0.848], ["O", 0.1556, 0.326, 0.6676], ["Hf", 0.771, 0.968, 0.7509], ["Sc", 0.3736, 0.084, 0.929], ["Hf", 0.2875, 0.2348, 0.7568], ["O", 0.9914, 0.499, 0.961], ["O", 0.0572, 0.728, 0.789], ["O", 0.2695, 0.1101, 0.8873], ["O", 0.0697, 0.4728, 0.7734], ["O", 0.2497, 0.0259, 0.7544], ["O", 0.6504, 0.8399, 0.9618], ["O", 0.462, 0.2541, 0.7806], ["O", 0.1416, 0.3251, 0.9601], ["Sc", 0.4304, 0.0318, 0.756], ["O", 0.6781, 0.3358, 0.6659], ["O", 0.6053, 0.9892, 0.7264], ["Hf", 0.243, 0.803, 0.8193], ["O", 0.9991, 0.3034, 0.8386], ["O", 0.9928, 0.9924, 0.6624], ["O", 0.4323, 0.7188, 0.9053], ["O", 0.8782, 0.1572, 0.7242], ["O", 0.6878, 0.532, 0.7106], ["Hf", 0.5113, 0.3374, 0.6949], ["O", 0.5631, 0.5404, 0.8944], ["O", 0.4182, 0.9908, 0.8274], ["O", 0.7025, 0.066, 0.8462], ["Sc", 0.1594, 0.9276, 0.7082], ["Hf", 0.7193, 0.9185, 0.8193], ["O", 0.5132, 0.2917, 0.9145], ["Hf", 0.0055, 0.2918, 0.7941], ["O", 0.1451, 0.1206, 0.7176], ["O", 0.7322, 0.5847, 0.8102], ["O", 0.1632, 0.8368, 0.9615], ["O", 0.7406, 0.2586, 0.8865], ["Hf", 0.4031, 0.3378, 0.8813], ["O", 0.4743, 0.0057, 0.8994], ["O", 0.9911, 0.0049, 0.9627], ["O", 0.3739, 0.3751, 0.7194], ["Hf", 0.4015, 0.6195, 0.8645], ["O", 0.5989, 0.8382, 0.7785], ["O", 0.5329, 0.1928, 0.7199], ["O", 0.8893, 0.9165, 0.8411], ["O", 0.6723, 0.3416, 0.9626], ["Hf", 0.915, 0.7715, 0.8089], ["O", 0.6536, 0.8282, 0.6632], ["Sc", 0.3187, 0.5013, 0.6946], ["O", 0.3965, 0.4424, 0.8416], ["O", 0.1338, 0.2211, 0.7823], ["Hf", 0.559, 0.8976, 0.9286], ["O", 0.3429, 0.6705, 0.6647], ["O", 0.3224, 0.8895, 0.7193], ["O", 0.3591, 0.1917, 0.6656], ["O", 0.4218, 0.4829, 0.7786], ["Hf", 0.7019, 0.7184, 0.694], ["Hf", 0.8819, 0.1934, 0.8734], ["O", 0.1683, 0.8556, 0.6657], ["Hf", 0.0009, 0.1315, 0.6928], ["O", 0.9989, 0.8311, 0.905], ["Hf", 0.0628, 0.9688, 0.8732], ["Hf", 0.8844, 0.5493, 0.6955], ["Hf", 0.5462, 0.1193, 0.861], ["Hf", 0.5271, 0.4248, 0.8099], ["O", 0.9984, 0.5137, 0.664], ["O", 0.1356, 0.6348, 0.9097], ["O", 0.4892, 0.9992, 0.9602], ["Sc", 0.4235, 0.6575, 0.7635], ["O", 0.2745, 0.6136, 0.7251], ["O", 0.8306, 0.6725, 0.6633], ["O", 0.3242, 0.7895, 0.7768], ["O", 0.8371, 0.166, 0.6652], ["O", 0.5202, 0.0002, 0.6663], ["Hf", 0.0122, 0.6912, 0.9323], ["Hf", 0.2079, 0.5172, 0.9281], ["O", 0.0976, 0.8556, 0.8398], ["O", 0.8565, 0.8811, 0.7817], ["Hf", 0.9651, 0.1366, 0.9361], ["O", 0.2774, 0.4322, 0.895], ["O", 0.5319, 0.7048, 0.7178], ["Sc", 0.1332, 0.6593, 0.7531], ["O", 0.3213, 0.1611, 0.9631], ["O", 0.824, 0.6582, 0.9613], ["Hf", 0.6362, 0.5007, 0.9321], ["O", 0.5018, 0.5099, 0.6657], ["Hf", 0.8097, 0.3329, 0.9301], ["O", 0.8308, 0.184, 0.9629], ["O", 0.8134, 0.1105, 0.7864], ["Hf", 0.7152, 0.1849, 0.7016]]}, "structure_after_r2scan": {"lattice_angstrom": [[9.228, 5.328, 0.0], [-9.228, 5.328, 0.0], [0.0, 0.0, 43.68]], "sites_fractional": [["Si", 0.0036, 0.5028, 0.6274], ["Si", 0.1694, 0.8381, 0.6297], ["Si", 0.0004, 0.9963, 0.6254], ["Si", 0.1636, 0.329, 0.628], ["Si", 0.3357, 0.6684, 0.6272], ["Si", 0.3389, 0.1698, 0.6285], ["Si", 0.5023, 0.5024, 0.6274], ["Si", 0.6665, 0.8338, 0.6268], ["Si", 0.5042, 0.0001, 0.6295], ["Si", 0.6717, 0.3345, 0.6273], ["Si", 0.8372, 0.6685, 0.6257], ["Si", 0.8353, 0.1664, 0.6275], ["C", 0.17, 0.6702, 0.6139], ["C", 0.338, 0.0023, 0.6146], ["C", 0.1694, 0.1665, 0.6135], ["C", 0.3324, 0.4982, 0.6142], ["C", 0.501, 0.8344, 0.613], ["C", 0.5047, 0.3367, 0.6135], ["C", 0.6682, 0.6677, 0.6129], ["C", 0.8338, 0.0001, 0.6127], ["C", 0.6685, 0.1665, 0.6139], ["C", 0.8358, 0.5006, 0.6127], ["C", 0.0031, 0.8327, 0.6121], ["C", 0.0012, 0.3337, 0.6135], ["Si", 0.1674, 0.6678, 0.5703], ["Si", 0.3342, 0.0001, 0.5707], ["Si", 0.1675, 0.1668, 0.57], ["Si", 0.3326, 0.4992, 0.5701], ["Si", 0.4998, 0.8339, 0.5698], ["Si", 0.501, 0.334, 0.57], ["Si", 0.6668, 0.6667, 0.5696], ["Si", 0.8329, 0.9999, 0.5696], ["Si", 0.6665, 0.1663, 0.5701], ["Si", 0.8336, 0.4999, 0.5696], ["Si", 0.001, 0.833, 0.5694], ["Si", 0.0002, 0.3332, 0.57], ["C", 0.1667, 0.5, 0.5555], ["C", 0.3333, 0.8333, 0.5555], ["C", 0.1667, 1.0, 0.5555], ["C", 0.3333, 0.3333, 0.5555], ["C", 0.5, 0.6667, 0.5555], ["C", 0.5, 0.1667, 0.5555], ["C", 0.6667, 0.5, 0.5555], ["C", 0.8333, 0.8333, 0.5555], ["C", 0.6667, 1.0, 0.5555], ["C", 0.8333, 0.3333, 0.5555], ["C", 0.0, 0.6667, 0.5555], ["C", 0.0, 0.1667, 0.5555], ["Si", 0.1667, 0.5, 0.5121], ["Si", 0.3333, 0.8333, 0.5121], ["Si", 0.1667, 1.0, 0.5121], ["Si", 0.3333, 0.3333, 0.5121], ["Si", 0.5, 0.6667, 0.5121], ["Si", 0.5, 0.1667, 0.5121], ["Si", 0.6667, 0.5, 0.5121], ["Si", 0.8333, 0.8333, 0.5121], ["Si", 0.6667, 1.0, 0.5121], ["Si", 0.8333, 0.3333, 0.5121], ["Si", 0.0, 0.6667, 0.5121], ["Si", 0.0, 0.1667, 0.5121], ["C", 0.1667, 0.6667, 0.4977], ["C", 0.3333, 0.0, 0.4977], ["C", 0.1667, 0.1667, 0.4977], ["C", 0.3333, 0.5, 0.4977], ["C", 0.5, 0.8333, 0.4977], ["C", 0.5, 0.3333, 0.4977], ["C", 0.6667, 0.6667, 0.4977], ["C", 0.8333, 0.0, 0.4977], ["C", 0.6667, 0.1667, 0.4977], ["C", 0.8333, 0.5, 0.4977], ["C", 0.0, 0.8333, 0.4977], ["C", 0.0, 0.3333, 0.4977], ["Si", 0.1667, 0.6667, 0.4544], ["Si", 0.3333, 0.0, 0.4544], ["Si", 0.1667, 0.1667, 0.4544], ["Si", 0.3333, 0.5, 0.4544], ["Si", 0.5, 0.8333, 0.4544], ["Si", 0.5, 0.3333, 0.4544], ["Si", 0.6667, 0.6667, 0.4544], ["Si", 0.8333, 0.0, 0.4544], ["Si", 0.6667, 0.1667, 0.4544], ["Si", 0.8333, 0.5, 0.4544], ["Si", 0.0, 0.8333, 0.4544], ["Si", 0.0, 0.3333, 0.4544], ["C", 1.0, 0.5, 0.4402], ["C", 0.1667, 0.8333, 0.4402], ["C", 0.0, 0.0, 0.4402], ["C", 0.1667, 0.3333, 0.4402], ["C", 0.3333, 0.6667, 0.4402], ["C", 0.3333, 0.1667, 0.4402], ["C", 0.5, 0.5, 0.4402], ["C", 0.6667, 0.8333, 0.4402], ["C", 0.5, 1.0, 0.4402], ["C", 0.6667, 0.3333, 0.4402], ["C", 0.8333, 0.6667, 0.4402], ["C", 0.8333, 0.1667, 0.4402], ["Si", 1.0, 0.5, 0.3968], ["Si", 0.1667, 0.8333, 0.3968], ["Si", 0.0, 0.0, 0.3968], ["Si", 0.1667, 0.3333, 0.3968], ["Si", 0.3333, 0.6667, 0.3968], ["Si", 0.3333, 0.1667, 0.3968], ["Si", 0.5, 0.5, 0.3968], ["Si", 0.6667, 0.8333, 0.3968], ["Si", 0.5, 1.0, 0.3968], ["Si", 0.6667, 0.3333, 0.3968], ["Si", 0.8333, 0.6667, 0.3968], ["Si", 0.8333, 0.1667, 0.3968], ["C", 0.1667, 0.6667, 0.3824], ["C", 0.3333, 0.0, 0.3824], ["C", 0.1667, 0.1667, 0.3824], ["C", 0.3333, 0.5, 0.3824], ["C", 0.5, 0.8333, 0.3824], ["C", 0.5, 0.3333, 0.3824], ["C", 0.6667, 0.6667, 0.3824], ["C", 0.8333, 0.0, 0.3824], ["C", 0.6667, 0.1667, 0.3824], ["C", 0.8333, 0.5, 0.3824], ["C", 0.0, 0.8333, 0.3824], ["C", 0.0, 0.3333, 0.3824], ["H", 0.1667, 0.6667, 0.3579], ["H", 0.3333, 0.0, 0.3579], ["H", 0.1667, 0.1667, 0.3579], ["H", 0.3333, 0.5, 0.3579], ["H", 0.5, 0.8333, 0.3579], ["H", 0.5, 0.3333, 0.3579], ["H", 0.6667, 0.6667, 0.3579], ["H", 0.8333, 0.0, 0.3579], ["H", 0.6667, 0.1667, 0.3579], ["H", 0.8333, 0.5, 0.3579], ["H", 0.0, 0.8333, 0.3579], ["H", 0.0, 0.3333, 0.3579], ["Si", 0.9966, 0.4984, 0.9998], ["Si", 0.1656, 0.8333, 0.9995], ["Si", 0.9975, 0.9982, 0.0005], ["Si", 0.1632, 0.3309, 0.9988], ["Si", 0.3299, 0.6631, 0.9998], ["Si", 0.3301, 0.1648, 0.9998], ["Si", 0.4978, 0.4985, 0.9999], ["Si", 0.6624, 0.8324, 0.9995], ["Si", 0.4959, 0.9974, 0.999], ["Si", 0.6653, 0.3329, 0.0006], ["Si", 0.8298, 0.6651, 0.9994], ["Si", 0.8315, 0.1676, 0.0011], ["C", 0.1639, 0.6653, 0.0138], ["C", 0.3317, 0.9987, 0.014], ["C", 0.1642, 0.1661, 0.0141], ["C", 0.3302, 0.4966, 0.0138], ["C", 0.496, 0.8318, 0.0139], ["C", 0.4982, 0.3319, 0.0142], ["C", 0.6647, 0.6668, 0.0139], ["C", 0.8304, 0.9993, 0.0142], ["C", 0.6631, 0.1645, 0.0139], ["C", 0.8315, 0.4996, 0.0145], ["C", 0.9976, 0.8315, 0.0138], ["C", 0.999, 0.3336, 0.0143], ["Si", 0.166, 0.6663, 0.0572], ["Si", 0.3331, 0.9994, 0.0573], ["Si", 0.1664, 0.167, 0.0574], ["Si", 0.3325, 0.4989, 0.0572], ["Si", 0.499, 0.8331, 0.0573], ["Si", 0.4997, 0.333, 0.0574], ["Si", 0.6665, 0.6668, 0.0573], ["Si", 0.8327, 0.9997, 0.0575], ["Si", 0.6656, 0.1659, 0.0575], ["Si", 0.8332, 0.5002, 0.0576], ["Si", 0.9994, 0.8327, 0.0573], ["Si", 0.0003, 0.3337, 0.0576], ["C", 0.1667, 0.5, 0.0719], ["C", 0.3333, 0.8333, 0.0719], ["C", 0.1667, 1.0, 0.0719], ["C", 0.3333, 0.3333, 0.0719], ["C", 0.5, 0.6667, 0.0719], ["C", 0.5, 0.1667, 0.0719], ["C", 0.6667, 0.5, 0.0719], ["C", 0.8333, 0.8333, 0.0719], ["C", 0.6667, 1.0, 0.0719], ["C", 0.8333, 0.3333, 0.0719], ["C", 0.0, 0.6667, 0.0719], ["C", 0.0, 0.1667, 0.0719], ["Si", 0.1667, 0.5, 0.1153], ["Si", 0.3333, 0.8333, 0.1153], ["Si", 0.1667, 1.0, 0.1153], ["Si", 0.3333, 0.3333, 0.1153], ["Si", 0.5, 0.6667, 0.1153], ["Si", 0.5, 0.1667, 0.1153], ["Si", 0.6667, 0.5, 0.1153], ["Si", 0.8333, 0.8333, 0.1153], ["Si", 0.6667, 1.0, 0.1153], ["Si", 0.8333, 0.3333, 0.1153], ["Si", 0.0, 0.6667, 0.1153], ["Si", 0.0, 0.1667, 0.1153], ["C", 0.1667, 0.6667, 0.1297], ["C", 0.3333, 0.0, 0.1297], ["C", 0.1667, 0.1667, 0.1297], ["C", 0.3333, 0.5, 0.1297], ["C", 0.5, 0.8333, 0.1297], ["C", 0.5, 0.3333, 0.1297], ["C", 0.6667, 0.6667, 0.1297], ["C", 0.8333, 0.0, 0.1297], ["C", 0.6667, 0.1667, 0.1297], ["C", 0.8333, 0.5, 0.1297], ["C", 0.0, 0.8333, 0.1297], ["C", 0.0, 0.3333, 0.1297], ["Si", 0.1667, 0.6667, 0.1729], ["Si", 0.3333, 0.0, 0.1729], ["Si", 0.1667, 0.1667, 0.1729], ["Si", 0.3333, 0.5, 0.1729], ["Si", 0.5, 0.8333, 0.1729], ["Si", 0.5, 0.3333, 0.1729], ["Si", 0.6667, 0.6667, 0.1729], ["Si", 0.8333, 0.0, 0.1729], ["Si", 0.6667, 0.1667, 0.1729], ["Si", 0.8333, 0.5, 0.1729], ["Si", 0.0, 0.8333, 0.1729], ["Si", 0.0, 0.3333, 0.1729], ["C", 1.0, 0.5, 0.1872], ["C", 0.1667, 0.8333, 0.1872], ["C", 0.0, 0.0, 0.1872], ["C", 0.1667, 0.3333, 0.1872], ["C", 0.3333, 0.6667, 0.1872], ["C", 0.3333, 0.1667, 0.1872], ["C", 0.5, 0.5, 0.1872], ["C", 0.6667, 0.8333, 0.1872], ["C", 0.5, 1.0, 0.1872], ["C", 0.6667, 0.3333, 0.1872], ["C", 0.8333, 0.6667, 0.1872], ["C", 0.8333, 0.1667, 0.1872], ["Si", 1.0, 0.5, 0.2306], ["Si", 0.1667, 0.8333, 0.2306], ["Si", 0.0, 0.0, 0.2306], ["Si", 0.1667, 0.3333, 0.2306], ["Si", 0.3333, 0.6667, 0.2306], ["Si", 0.3333, 0.1667, 0.2306], ["Si", 0.5, 0.5, 0.2306], ["Si", 0.6667, 0.8333, 0.2306], ["Si", 0.5, 1.0, 0.2306], ["Si", 0.6667, 0.3333, 0.2306], ["Si", 0.8333, 0.6667, 0.2306], ["Si", 0.8333, 0.1667, 0.2306], ["C", 0.1667, 0.6667, 0.245], ["C", 0.3333, 0.0, 0.245], ["C", 0.1667, 0.1667, 0.245], ["C", 0.3333, 0.5, 0.245], ["C", 0.5, 0.8333, 0.245], ["C", 0.5, 0.3333, 0.245], ["C", 0.6667, 0.6667, 0.245], ["C", 0.8333, 0.0, 0.245], ["C", 0.6667, 0.1667, 0.245], ["C", 0.8333, 0.5, 0.245], ["C", 0.0, 0.8333, 0.245], ["C", 0.0, 0.3333, 0.245], ["H", 0.1667, 0.6667, 0.2695], ["H", 0.3333, 0.0, 0.2695], ["H", 0.1667, 0.1667, 0.2695], ["H", 0.3333, 0.5, 0.2695], ["H", 0.5, 0.8333, 0.2695], ["H", 0.5, 0.3333, 0.2695], ["H", 0.6667, 0.6667, 0.2695], ["H", 0.8333, 0.0, 0.2695], ["H", 0.6667, 0.1667, 0.2695], ["H", 0.8333, 0.5, 0.2695], ["H", 0.0, 0.8333, 0.2695], ["H", 0.0, 0.3333, 0.2695], ["O", 0.766, 0.0332, 0.9132], ["O", 0.5043, 0.4969, 0.9627], ["O", 0.0148, 0.1058, 0.8904], ["O", 0.0239, 0.6995, 0.7216], ["O", 0.2829, 0.6499, 0.8432], ["O", 0.9957, 0.3266, 0.9129], ["O", 0.3255, 0.6528, 0.9626], ["O", 0.8668, 0.8921, 0.7151], ["O", 0.8295, 0.5078, 0.9149], ["Hf", 0.4485, 0.8233, 0.7001], ["O", 0.8344, 0.3652, 0.7187], ["O", 0.5959, 0.752, 0.8443], ["O", 0.5267, 0.2739, 0.8477], ["O", 0.1526, 0.3179, 0.667], ["Hf", 0.7637, 0.9417, 0.7501], ["Sc", 0.3788, 0.0789, 0.9292], ["Hf", 0.2963, 0.2312, 0.7568], ["O", 0.9899, 0.4947, 0.9615], ["O", 0.0674, 0.7119, 0.7892], ["O", 0.2743, 0.1024, 0.888], ["O", 0.0866, 0.457, 0.7694], ["O", 0.2517, 0.0193, 0.7539], ["O", 0.6529, 0.838, 0.9624], ["O", 0.4695, 0.2366, 0.7802], ["O", 0.1478, 0.3252, 0.9603], ["Sc", 0.4404, 0.037, 0.7555], ["O", 0.6791, 0.3346, 0.6659], ["O", 0.5993, 0.9901, 0.7295], ["Hf", 0.2536, 0.7871, 0.8199], ["O", 0.005, 0.2993, 0.8364], ["O", 0.9929, 0.9868, 0.6624], ["O", 0.4359, 0.706, 0.907], ["O", 0.8689, 0.1357, 0.7238], ["O", 0.6905, 0.5285, 0.7107], ["Hf", 0.513, 0.3349, 0.6943], ["O", 0.5685, 0.5342, 0.8943], ["O", 0.428, 0.9756, 0.8278], ["O", 0.7178, 0.0605, 0.8462], ["Sc", 0.157, 0.9165, 0.7094], ["Hf", 0.7334, 0.91, 0.8196], ["O", 0.5195, 0.2862, 0.9149], ["Hf", 0.013, 0.2784, 0.7924], ["O", 0.1508, 0.1242, 0.7183], ["O", 0.7433, 0.5697, 0.8113], ["O", 0.1628, 0.8315, 0.9619], ["O", 0.7489, 0.2531, 0.8861], ["Hf", 0.4114, 0.3274, 0.8809], ["O", 0.4803, 0.9982, 0.8994], ["O", 0.9923, 0.0036, 0.9631], ["O", 0.3791, 0.3773, 0.7195], ["Hf", 0.422, 0.6118, 0.8658], ["O", 0.6029, 0.8238, 0.7818], ["O", 0.5306, 0.1899, 0.7195], ["O", 0.9057, 0.9071, 0.8395], ["O", 0.6759, 0.3375, 0.9627], ["Hf", 0.9254, 0.7579, 0.8084], ["O", 0.6566, 0.8246, 0.6644], ["Sc", 0.3138, 0.4864, 0.6918], ["O", 0.4145, 0.4371, 0.8414], ["O", 0.1484, 0.2113, 0.785], ["Hf", 0.5636, 0.8932, 0.929], ["O", 0.3472, 0.6682, 0.6652], ["O", 0.3192, 0.8753, 0.7206], ["O", 0.3592, 0.1913, 0.6655], ["O", 0.4322, 0.4667, 0.7788], ["Hf", 0.7136, 0.7183, 0.6942], ["Hf", 0.8961, 0.1957, 0.8728], ["O", 0.1684, 0.8512, 0.6664], ["Hf", 0.0009, 0.122, 0.6932], ["O", 0.0028, 0.824, 0.9046], ["Hf", 0.0703, 0.9585, 0.8724], ["Hf", 0.8841, 0.5391, 0.6956], ["Hf", 0.5583, 0.1073, 0.8608], ["Hf", 0.5391, 0.4101, 0.81], ["O", 0.0006, 0.5071, 0.6644], ["O", 0.142, 0.6303, 0.9107], ["O", 0.4934, 0.9957, 0.9603], ["Sc", 0.4342, 0.6462, 0.7645], ["O", 0.3024, 0.6155, 0.7239], ["O", 0.8353, 0.6676, 0.6635], ["O", 0.3301, 0.7655, 0.7779], ["O", 0.8388, 0.1625, 0.6655], ["O", 0.5222, 0.9959, 0.6676], ["Hf", 0.0157, 0.6849, 0.9325], ["Hf", 0.222, 0.5166, 0.9277], ["O", 0.1079, 0.8406, 0.8402], ["O", 0.8567, 0.8579, 0.7807], ["Hf", 0.9718, 0.1339, 0.9356], ["O", 0.2855, 0.4202, 0.8948], ["O", 0.5748, 0.737, 0.7235], ["Sc", 0.1445, 0.6503, 0.7527], ["O", 0.3253, 0.1569, 0.9629], ["O", 0.8265, 0.6547, 0.9615], ["Hf", 0.6416, 0.4962, 0.9325], ["O", 0.5017, 0.508, 0.666], ["Hf", 0.8155, 0.3275, 0.9304], ["O", 0.8371, 0.1809, 0.963], ["O", 0.8245, 0.093, 0.7853], ["Hf", 0.7129, 0.174, 0.7016]]}, "definitions": "The barrier for holes is the channel's valence edge less the insulator's, and that for electrons is the insulator's conduction edge less the channel's. By our own rule, the glass's valence edge passes over one filled level for every 20 anions, which in oxides usually puts it 0.2 to 0.7 eV under the highest, and with nitrogen can put it further. Its conduction edge passes over up to as many empty levels that are spread over fewer than ten atoms.", "run_times": ["r²SCAN and HSE06 on the channel's crystal (8 atoms): 8 s on 16 vCPUs (Intel Xeon).", "melt, quench and vibrations of the glass with PET-MAD, 6 runs (87 atoms): 2,039 to 2,196 s each on 4 vCPUs (AMD EPYC).", "r²SCAN relaxation of the glass in the DFT code, 6 runs (87 atoms): 123 to 295 s each on 16 vCPUs (AMD EPYC, Intel Xeon).", "levels of the glass in the DFT code, once with HSE06 and twice with dielectric-dependent PBE0, 6 runs (87 atoms): 292 to 955 s each on 16 vCPUs (AMD EPYC, Intel Xeon).", "melt and quench of the insulator on the channel with PET-MAD, 10 runs (267 atoms): 699 to 1,889 s each on 16 vCPUs (AMD EPYC, Intel Xeon).", "r²SCAN relaxation of the stack in the DFT code, 10 runs (363 atoms): 223 to 394 s each on 16 vCPUs (AMD EPYC, Intel Xeon)."]}